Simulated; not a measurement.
{"formula": "Fr2CuBrCl6", "space_group": "I4/mmm", "property": "electric field gradients and quadrupole couplings", "method": {"name": "r²SCAN+rVV10", "program": "dft", "known_error": "In our tests on 74 crystals, 83 quadrupole couplings of various elements lay typically 10% from the measured ones, and within 25% four times in five, though small ones can be far off."}, "notes": ["The gradients are for atoms at rest. Vzz is the tensor's principal value of largest size. A coupling is the size of eQVzz/h, for the isotope's tabulated quadrupole moment Q (Stone, IAEA, INDC(NDS)-0833, 2021). A site's number counts its element's sites in the structure's order.", "We haven't compared a gradient at Fr with measurement, so the known error doesn't cover it.", "The values leave out spin–orbit coupling.", "The remaining notes are on the crystal's structure and ground state.", "Nearly all the compounds of Fr from which the hull is built are copies of like elements' compounds, so a missing competing phase is likelier than usual.", "r²SCAN+rVV10 puts Cu's and Ag's filled d levels too high, so such a compound's gap is typically 1 to 2 eV too narrow, and can close."], "values": {"sites": {"Fr": {"Vzz_1e21_V_per_m2": -0.141, "asymmetry": 0.0}, "Cu": {"Vzz_1e21_V_per_m2": -11.1, "asymmetry": 0.0, "Vzz_axis": "along c", "isotope": "63Cu", "quadrupole_coupling_size_MHz": 59.2, "highest_NQR_line_MHz": 29.6}, "Br": {"Vzz_1e21_V_per_m2": 109, "asymmetry": 0.0, "isotope": "79Br", "quadrupole_coupling_size_MHz": 810, "highest_NQR_line_MHz": 405}, "Cl1": {"Vzz_1e21_V_per_m2": 25.3, "asymmetry": 0.0, "isotope": "35Cl", "quadrupole_coupling_size_MHz": 49.9, "highest_NQR_line_MHz": 24.9}, "Cl2": {"Vzz_1e21_V_per_m2": 23.9, "asymmetry": 0.17, "isotope": "35Cl", "quadrupole_coupling_size_MHz": 47.1, "highest_NQR_line_MHz": 23.7}}}, "structure": {"cell": {"a": 7.545, "c": 10.549}, "sites": [["Fr", "4d", 0, 0.5, 0.25], ["Cu", "2a", 0, 0, 0], ["Br", "2b", 0, 0, 0.5], ["Cl", "4e", 0, 0, 0.2736], ["Cl", "8h", 0.205, 0.205, 0]], "relaxed_in": "r²SCAN+rVV10", "starting_structure": "a guess, made by putting other elements into another crystal's structure, with its cell estimated from like compounds, by learned potentials and a fit to DFT's volumes"}, "ground_state": {"method": "r²SCAN+rVV10", "program": "dft", "energy_above_hull_meV_per_atom": 0, "magnetic_order": "none"}, "notes_on_the_results": {"notes": ["By Löwdin's projections, Cu's d orbitals hold 9.38 electrons, and dxy + dx²−y² − (dxz + dyz)/2 − dz² is −0.51, with z along the axis of Vzz. These counts move charge from anions to cations, so they compare only between sites with like neighbours, and to about 0.03 electron. A positive imbalance makes Vzz more positive, but uneven p orbitals, which aren't counted, often outweigh it."]}, "run_times": {"this_property": ["r²SCAN+rVV10 single point with electric field gradients (10 atoms, 5×5×5 k-mesh): 37 s on 4 vCPUs (Intel Xeon).", "r²SCAN+rVV10 single point (10 atoms, 5×5×5 k-mesh): 45 s on 4 vCPUs (Intel Xeon).", "Together these used 5.5 vCPU-minutes."]}}